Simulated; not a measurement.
{"formula": "U2Mo3Ge4", "space_group": "P2_1/c", "property": "magnetic ground state among collinear orders", "method": {"name": "r²SCAN", "program": "dft", "known_error": "On compounds of Ce, Yb and the actinides in our tests, it told rightly whether a magnet has a net moment or is an antiferromagnet in 29 of 41, and gave moments to 30 of 43 that have no magnetic order. Its competing phases and elements may have used any of our builds. Put on one zero, their energies agreed within 0.13 meV per atom in nine of ten, but about one magnetic run in fifty ended in another state."}, "notes": ["The moments are spins alone, and a site's is that within a sphere whose radius is about 0.4 of its atom's shortest bond.", "A label such as Mo1 counts that element's sites, in the structure's order.", "The values with spin–orbit coupling rest on a further run, with no atom moved and the spins started along c. All the others leave it out. A small change in an actinide's spin doesn't show that the coupling matters little.", "The polarisation is averaged over about 0.1 eV.", "A partly filled 5f shell has several states in r²SCAN, and a calculation can end in one that is up to 0.1 eV per atom above the lowest, with another gap and another ranking of the magnetic orders. In our tests, r²SCAN's volumes for metals with moments on uranium ran from 4% too small to 7% too large.", "The moments on uranium are the spins alone, without the orbital moment, which opposes the spin and is usually as large or larger. The real moments on uranium, and their order, may be quite different, and in many such metals they vanish.", "DFT can miss strong correlation in the 5f bands of uranium, so the real states at the Fermi level may be quite different.", "r²SCAN can give a metal moments that are too large, or that the real one lacks, and can choose the wrong order."], "caution": "Some of these results are doubtful; see the notes after them.", "values": {"magnetic_order": "ferromagnetic", "kind_of_order_is_decided_in_this_method": true, "net_moment_μB_per_formula_unit": 4.43, "magnetisation_T": 0.32, "site_moments_μB": {"U": 2.15, "Mo1": -0.37, "Mo2": -0.17}, "spin_polarisation_at_fermi_level_percent": 20, "with_spin_orbit": {"sizes_of_spin_moments_μB": {"U": 1.94, "Mo": {"from": 0.17, "to": 0.35}}, "net_spin_moment_μB_per_formula_unit": 4.01}, "without_it_on_the_same_k_points": {"sizes_of_spin_moments_μB": {"U": 2.15, "Mo": {"from": 0.17, "to": 0.36}}, "net_spin_moment_μB_per_formula_unit": 4.45}, "list_of_orders": [{"order": "parallel spins", "energy_meV_per_magnetic_atom": 0}, {"order": "spins opposed in none of the U–U pairs at 3.44 Å, none at 3.65 Å and all at 5.24 Å", "energy_meV_per_magnetic_atom": 8.0}, {"order": "spins opposed in none of the U–U pairs at 3.44 Å, half at 3.65 Å and all at 5.24 Å", "energy_meV_per_magnetic_atom": 35}, {"order": "spins opposed in none of the U–U pairs at 3.44 Å, all at 3.65 Å and all at 5.24 Å", "energy_meV_per_magnetic_atom": 40}, {"order": "spins opposed in all of the U–U pairs at 3.44 Å, none at 3.65 Å and all at 5.24 Å", "energy_meV_per_magnetic_atom": 61}]}, "structure": {"cell": {"a": 7.059, "b": 7.043, "c": 6.917, "beta": 109.65}, "sites": [["U", "4e", 0.3111, 0.1663, 0.4481], ["Mo", "2a", 0, 0, 0], ["Mo", "4e", 0.2554, 0.6551, 0.2452], ["Ge", "4e", 0.0067, 0.6408, 0.8644], ["Ge", "4e", 0.4034, 0.5479, 0.634]], "relaxed_in": "r²SCAN", "starting_structure": "a calculated one from the Materials Project"}, "ground_state": {"method": "r²SCAN", "program": "dft", "energy_above_hull_meV_per_atom": 4}, "notes_on_the_results": {"notes": ["By their coarse meshes of k-points, the list's energies can be several meV off.", "The opposed moments on Mo are too small to count in the order's name, and over 0.5 μB they would make it ferrimagnetic.", "This is the lowest state found from 14 collinear starts. The list's distances and energies, per U, are from rougher runs with fewer k-points, on the structure relaxed from parallel spins. With the two compared states relaxed and with the full k-points, the best other state lies 6.7 meV per U higher. The list leaves out further states, from +42 up."]}}